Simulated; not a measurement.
{"formula": "Ir9In5B4", "space_group": "P-62m", "property": "optical response and colour of a metal", "method": {"name": "r²SCAN", "program": "dft", "known_error": "In our tests on 21 metals, its reflectance near 633 nm missed the measured one by 4 percentage points in the median, but by 19 to 28 in copper, TiN and AuAl₂, and in an earlier test by 38 in VN."}, "notes": ["The spectrum is that of independent particles, without local fields or spin–orbit coupling. The free electrons' damping isn't calculated, but taken as 0.1 eV. The transitions between bands are smeared by 0.1 eV, and their lifetimes, which would smooth peaks and dips, are left out.", "A reflectance is a flat surface's at normal incidence, and the colour is that of its mirror reflection in daylight. They and ε are means over polarisations. The film is free-standing and has that mean ε, and the sunlight is AM1.5G. The sphere is far smaller than the wavelength, and a value for a range is a mean over photon energy.", "The lowest plasmon is taken as the first energy at which ε₁ rises through zero with an ε₂ under 2, or under 5 if that zero is sharp. The strongest peak of energy loss can lie far higher. Over 8 eV ε₁ often grazes zero, so the plasmon can be many eV wide, and another zero could have counted. Its energy hasn't been tested against measurement."], "values": {"unscreened_plasma_energy_of_free_electrons_eV": 3.74, "least_unscreened_plasma_energy_over_polarisations_eV": 3.56, "polarisation_of_plasmon_and_onset": "along c", "lowest_plasmon_eV": 15.52, "interband_onset_eV": null, "reflectance_percent": {"450 nm": 47, "550 nm": 51, "633 nm": 55, "650 nm": 55}, "permittivity_at_633_nm": {"ε1": 4.3, "ε2": 19}, "interband_ε2": {"0.5 eV": 62, "0.75 eV": 34, "1 eV": 27, "1.25 eV": 24, "1.5 eV": 21, "2 eV": 19, "3 eV": 14, "5 eV": 8.5}, "colour_CIELAB": {"L*": 77, "a*": 2, "b*": 5, "C*": 5}, "sunlight_absorbed_by_an_opaque_piece_percent": 44, "daylight_through_a_10_nm_film_percent": 25, "width_of_hyperbolic_range_eV": 0.0, "absorption_of_a_small_sphere_in_water_um2_per_um3": {"400 to 700 nm": 16, "700 to 1350 nm": 4.7}, "mean_interband_ε2_from_800_to_2500_nm": 30}, "structure": {"cell": {"a": 5.596, "c": 10.321}, "sites": [["Ir", "3f", 0.4786, 0, 0], ["Ir", "6i", 0.4766, 0, 0.2754], ["In", "1a", 0, 0, 0], ["In", "2d", "1/3", "2/3", 0.5], ["In", "2e", 0, 0, 0.3446], ["B", "4h", "1/3", "2/3", 0.1467]], "relaxed_in": "r²SCAN", "starting_structure": "a calculated one from the Materials Project"}, "ground_state": {"method": "r²SCAN", "program": "dft", "energy_above_hull_meV_per_atom": 0, "magnetic_order": "none"}, "notes_on_the_results": {"notes": ["The free electrons' plasma energy is 3.74 eV (3.6 across c and 4.1 along c). The plasmon is given for light polarised along c, where the crystal conducts best. That polarisation's ε₁ first rises through zero at 2.55 eV, but with an ε₂ of 8.1 that is too damped to count as a plasmon. The lowest zero that is sharp, or has little loss, is the plasmon at 15.52 eV.", "For light polarised along c, the ε₂ of the transitions between bands is already over 1 at 0.3 eV, the lowest energy that is looked at, so no onset is given. A clear window, in which it stays under 1 just above the plasmon, is looked for only where the plasmon lies under 5 eV.", "At 633 nm, by axis, ε is 10 + 24i across c and −7.4 + 10i along c. Depending on the polarisation, it reflects 52% across c and 62% along c, a contrast of 10 points.", "The absorption of a small sphere of it in water has no strong, clear peak between 0.5 and 5 eV, but rises to 47 μm² per μm³ by 5 eV. The sphere's plasmon needs ε₁ near −3.5 and a small ε₂.", "From 0.76 eV to 2.54 eV, ε₁ is negative for one polarisation and positive for another, and that is the widest of several such stretches. But to count as hyperbolic it has to be larger in size than ε₂ in both, and no such range is 0.05 eV wide. Within that stretch it comes nearest at 1.80 eV, where ε is 11 + 20i across c and −11 + 12i along c."]}, "run_times": {"this_property": ["r²SCAN single point with independent-particle optics (18 atoms, 320 k-points, 247 bands, k·p interpolation between the k-points): 3.7 min on 4 vCPUs (AMD EPYC)."]}}